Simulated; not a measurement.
{"formula": "BaAu2P4", "space_group": "Fddd", "property": "pair of antisites", "of": {"defect": "Au and Ba on each other's sites", "ends_as": "another defect, in which an exchanged atom lies far from the site that it was given", "charge": 0}, "method": {"name": "r²SCAN supercell, relaxed in a fixed cell", "program": "dft", "known_error": "It wasn't checked against measurement; in our tests larger cells changed it by up to 0.52 eV, and may change it by more where the two atoms aren't neighbours or leave their sites."}, "notes": ["Two nearby atoms of unlike elements, from among Au and Ba, were exchanged in a supercell of 70 atoms that repeats every 10.7 Å, and all atoms were relaxed in the fixed cell.", "Only the neutral defect was calculated, though in a crystal with a gap a charged one may cost less.", "The values leave out spin–orbit coupling."], "caution": "Some of these results are doubtful; see the notes after them.", "values": {"energy_to_exchange_two_nearby_atoms_eV": 3.72}, "structure": {"origin_choice": 2, "cell": {"a": 6.456, "b": 9.061, "c": 22.313}, "sites": [["Ba", "8a", 0.125, 0.125, 0.125], ["Au", "16g", 0.125, 0.125, 0.2892], ["P", "32h", 0.0638, 0.0116, 0.546]], "relaxed_in": "r²SCAN", "starting_structure": "a measured one from the Crystallography Open Database"}, "ground_state": {"method": "r²SCAN", "program": "dft", "energy_above_hull_meV_per_atom": 0, "magnetic_order": "none"}, "notes_on_the_results": {"notes": ["The cheapest pair that stays exchanged is Au–Ba (5.68 Å), whose exchange takes 3.72 eV.", "The exchanged Au ends 1.3 Å from the site that it was given, so the energy is that of what the swap turns into, and not of a plain pair of antisites. The distances that shorten by 0.4 Å or more, to under 3.6 Å, are 2 Au–P from 3.49 to 2.40 Å, 1 Ba–P from 4.07 to 3.27 Å, 2 Ba–P from 3.94 to 3.38 Å, 1 Au–Au from 3.66 to 2.88 Å, 2 Au–Au from 3.38 to 2.94 Å, 1 Au–P from 3.51 to 2.86 Å and 4 more, which may include new bonds. In all, 1 Au, 2 Ba and 1 P move by 0.8 to 1.4 Å.", "The crystal's gap in r²SCAN is 0.46 eV, and the swap leaves no level deep in it, and no free electrons or holes.", "A learned potential (PET-OMat) gave DFT its first guess, and found no other low minimum by pushing the atoms around this pair, leaving aside any in which it goes back. Au–Ba (3.38 Å) and Au–Ba (3.66 Å) don't count, since on relaxing one of the two atoms goes back to its own site. But the exchange of Au–Ba (3.38 Å) then leaves another defect, with an atom of Au 2.6 Å from the nearest Au site. That takes only about 1.5 eV, on the relaxation's k-points and with no further check, so the crystal may disorder more easily than its swap suggests.", "The remaining notes are on the crystal's structure and ground state.", "In r²SCAN, a gap as narrow as this crystal's is often half the real one, or less."]}, "run_times": {"this_property": ["The learned potential PET-OMat, relaxations of a supercell with an antisite pair, 2 runs (70 atoms): 42 s (2 defect positions) and 92 s (1 defect position) on 16 vCPUs (AMD EPYC).", "r²SCAN relaxation in a fixed cell, 4 runs (70 atoms, 8 k-points): from 63 s (7 steps) to 6.6 min (21 steps) on 16 vCPUs, summing to 13 min.", "r²SCAN single point, 8 runs: from 22 s (14 atoms, 150 k-points) to 1.8 min (70 atoms, 30 k-points) on 16 vCPUs (AMD EPYC), summing to 8.0 min.", "r²SCAN single point (14 atoms, 40 k-points): 13 s on 4 vCPUs (AMD EPYC).", "Together these used 6.3 vCPU-hours.", "Its runs, timed or not, include those on the perfect crystal."]}}